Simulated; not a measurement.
{"fragment": "Ni(CH2CHCH2)(CH2CCH2)", "formula": "NiC6H9", "covered_by": "SiCl*, 9 in the cell, or 8.6 a nm²", "face": "δ-Ni₂Si(100)", "about": "Part of a network of reactions for the thermal atomic layer deposition of Ni2Si on itself. The slab was cut from the crystal at rev-vdW-DF2's lattice (a = 5.016, b = 3.715, c = 7.040 Å), and is 6.9 Å thick, with its lowest 44% of atoms held and Ni outermost. In rev-vdW-DF2 it had the lowest surface energy, by only 1 to 3%, of 57 endings of 9 low-index faces that aren't polar, each in its smallest cell, at chemical potentials midway between those of the film's equilibria with its two neighbouring solids. In rev-vdW-DF2's tests of this slab with Cl, CO and an adatom, a finer k-mesh than the energies' moved an energy of adsorption by up to 0.007 eV (0.5%), a wider cell (where the site was the same) by 0.009 eV (0.7%), and more held layers by 0.07 eV (5.0%), where the percentages are of those energies' mean size. The film is taken to be this form of the crystal, though it may grow in another, or be amorphous.", "method": "Plane-wave PAW DFT in our DFT code. rev-vdW-DF2 made the structures and vibrations, from starts that learned potentials proposed, and r²SCAN+rVV10, optB88-vdW and RPBE are single points on those structures. optB88-vdW is close kin to rev-vdW-DF2, so their agreement shows little. RPBE has no dispersion, so it binds large fragments too weakly, to the slab and to each other. A star marks what is adsorbed. Energies are electronic, with no zero-point energy unless they say so. PET-MAD ran with D3 dispersion. The slab is Ni48Si24, with its lowest 32 atoms held, in a cell of 1.05 nm² by 27.5 Å, with a dipole correction. Its k-mesh is 2×2 shifted for structures and 3×3 for energies, which are extrapolated from a Gaussian smearing of 0.2 eV. Each energy had a search for lower electronic states. rev-vdW-DF2's also tested for a magnet, and the other methods have spin only where it found one. In a bond or a structure the slab's atoms are marked (s) and the layer's (l), and z is from the slab's highest atom under the layer alone. Atoms count as bonded within 1.22 times the sum of their covalent radii plus 0.1 Å, and hollows of different stacking aren't told apart. Wavenumbers are with the slab held still, so by the reduced mass the stretch of a bond to one of its atoms is too low, by up to about half where that atom is much the lighter. The layer is held still too, so the stretch of a heavy atom's bond to one of its light atoms can be several times too low. The layer's copies are spectators, and whatever the equation names is added to them. Every structure has that same count, which stay whole on the slab but are arranged anew, and its energy is taken against the layer alone, as its own search arranged it, which needn't be the lowest way. What is added can squeeze the spectators into the rest of a small cell, which can cost more than on a wide face at this coverage. Only a metal atom that is added, bare or in a complex, may bond to spectators, and not if one of its ligands is their like. Any other bond to one counts as another species, and so as another step. Whether such a layer would form, or last at a process's temperature, isn't tested here.", "the_layer_alone_in_rev-vdW-DF2": {"copies_by_their_bonds": {"Si to 2 Ni": 5, "Si to 3 Ni": 2, "Si to 3 Ni and 1 Si": 1, "Si to 4 Ni and 3 Si": 1}, "contacts_of_bonding_length_between_copies": {"Cl–Si": 1, "Si–Si": 6}}, "known_errors": ["Against 9 binding energies of H, O and small molecules on Ru, Rh and Ir, derived from measurements, the mean absolute error was 0.33 eV (29% of the mean size) in rev-vdW-DF2, 0.49 (43%) in r²SCAN+rVV10, 0.33 (29%) in optB88-vdW and 0.29 (25%) in RPBE. In rev-vdW-DF2, all of them were too strong. RPBE's error is mostly that of NH₃ and two alkanes, which it binds too weakly or not at all. In rev-vdW-DF2, 7 differences between them of over 0.2 eV (0.61 on average) were 25% off, and 100% had the right sign. So rev-vdW-DF2 missed our pass mark (0.2 eV and 25%, with differences under 50% off and 85% right in sign). Trends between faces are barely tested. No measured case had a halogen, a precursor or a large ligand, or was on Mo or a compound.", "In all 26 whole reactions that were checked against tabulated enthalpies (of metal halides, carbonyls and RuO₄), all four methods put the way from the gaseous precursor to the film too far uphill, by a mean 1.6 to 1.9 eV a molecule (47% to 57% of the mean size). Their spread doesn't show this error, and how it's shared among the steps is unknown.", "That check is of clean faces. Among spectators only two values were checked, water's binding among O on Ru and CO's barrier to burning among O on Rh (with 0.44 of a layer, against the measured 0.5), and the mean absolute error was 0.18 eV (20% of the mean size) in rev-vdW-DF2, 0.33 (37%) in r²SCAN+rVV10, 0.18 (21%) in optB88-vdW and 0.27 (30%) in RPBE. These are too few for a pass.", "A lower arrangement may exist. A fragment that is no step's reactant has seldom had such a start.", "Of 161 random states and tops on covered faces, a search twice as long from another seed found one lower by over 0.1 eV for 29 (18%), by 1.12 eV at most, and only a higher one for 25. It found one for 1 of the 2 that had none.", "In 14 random cases with no spin in the narrower cells, VASP's r²SCAN+rVV10 gave the saddles' heights over their two ends within 0.008 eV of this program's on average (1.0% of their mean size), and 0.04 eV at worst."], "search": "The learned potential PET-MAD relaxed 64 starts, and then 32 changes to the lowest. Some were set aside, as a spectator broke up (40 starts); it bonded to a spectator (3 starts); a spectator rose out of contact with the slab (2 starts). Another learned potential relaxed the lowest again. DFT relaxed 5 of the proposed structures.", "reaction": "Ni(solid) + 6 CH4(g) → Ni(CH2CHCH2)(CH2CCH2)* + 7.5 H2(g)", "its_energy_eV": {"covered": {"rev-vdW-DF2": 8.32, "r²SCAN+rVV10": 9.06, "optB88-vdW": 8.04, "RPBE": 9.98, "range": "1.94 eV, 22% of their mean size (1.02 eV without RPBE)", "signs": "agree"}, "clean": {"rev-vdW-DF2": 4.92, "r²SCAN+rVV10": 5.45, "optB88-vdW": 4.96, "RPBE": 6.95}}, "rise_from_the_clean_face_eV": {"rev-vdW-DF2": 3.39, "r²SCAN+rVV10": 3.61, "optB88-vdW": 3.08, "RPBE": 3.03, "range": "0.58 eV, 18% of their mean size (0.53 eV without RPBE)", "signs": "agree"}, "in_rev-vdW-DF2": {"bonded": "it lies clear of the slab; Ni to a spectator's Cl (×2)", "bonded_on_the_clean_face": "Ni to 3 Ni and 2 Si; C to 2 Ni; C to 1 Ni (×4)", "bonds_to_the_slab_Å": "none, and the nearest contact is 4.99 Å", "own_bonds_Å": {"Ni1–C2": 1.98, "Ni1–C5": 2.01, "C2–C5": 1.43, "Ni1–C7": 2.18, "C5–C7": 1.39, "Ni1–C13": 2.07, "C10–C13": 1.31, "Ni1–C14": 2.07, "C13–C14": 1.36}, "bader_charge_e": 0.65, "bader_charges_e": {"Ni1": 0.62, "C2": -0.09, "C5": -0.07, "C7": -0.09, "C10": 0.06, "C13": -0.29, "C14": -0.06}, "work_function_eV": {"the_layer_alone": 5.65, "with_it": 4.24}, "wavenumbers_cm-1": "56 66 82 95 104 116 137 161 183 218 241 323 344 377 394 423 471 514 696 754 797 849 869 901 937 955 964 983 994 1010 1036 1177 1228 1377 1380 1419 1456 1493 1846 3002 3023 3029 3047 3083 3092 3111 3120 3142", "to_the_nearest_spectators_Å": ["Ni1–Cl(l) 2.39", "Ni1–Cl(l) 2.43", "H15–Cl(l) 2.45"], "structure_Å": "Ni1 0.00 0.00 4.57; C2 1.09 0.31 6.20; H3 0.46 0.10 7.06; H4 1.60 1.28 6.21; C5 1.65 -0.77 5.44; H6 2.54 -0.64 4.83; C7 0.82 -1.88 5.29; H8 1.05 -2.65 4.55; H9 0.07 -2.13 6.04; C10 -1.73 2.41 5.44; H11 -0.99 3.12 5.08; H12 -2.64 2.81 5.89; C13 -1.59 1.11 5.30; C14 -1.88 -0.22 5.42; H15 -2.51 -0.72 4.67; H16 -1.74 -0.74 6.37; Cl(l) 0.85 1.97 3.51; Cl(l) -0.39 -1.14 2.46; Cl(l) -3.85 -1.98 3.07"}, "notes": ["Ni(CH2CHCH2)(CH2CCH2)* is bound differently on the clean face (Ni to 3 Ni and 2 Si; C to 2 Ni; C to 1 Ni (×4)), so the two faces' values are of unlike states."], "doubts": ["Some of these results are doubtful; see the notes after them."], "notes_on_the_results": {"doubts": ["Ni(CH2CHCH2)(CH2CCH2)*, with the layer, moves an atom of the slab by about 0.76 Å, so it doesn't simply lie on the face as that was cut.", "In rev-vdW-DF2 1 of 5 starts of Ni(CH2CHCH2)(CH2CCH2)* didn't stay as they were. The lowest of those bonded to a spectator, or changed or pushed off one, 0.16 eV above the given state."]}, "run_times": ["a search for a fragment's layers with the learned potential PET-MAD (100 atoms): 3,895 s on 16 vCPUs (AMD EPYC).", "anneals by molecular dynamics, and relaxations with a learned potential, and not DFT (90 atoms): 187 s on one shared H100.", "relaxations with a learned potential, and not DFT, 2 runs (90 to 106 atoms): 1 to 4 s each on one shared H100.", "rev-vdW-DF2 relaxation of a slab in our DFT code, 10 runs (90 to 106 atoms): 80 to 1,964 s each on 16 vCPUs (AMD EPYC, Intel Xeon).", "rev-vdW-DF2 single point on a slab in our DFT code, with a search for lower electronic states, 6 runs (90 to 106 atoms): 25 to 1,056 s each on 16 vCPUs (AMD EPYC, Intel Xeon).", "a search for a fragment's poses with the learned potential PET-MAD (88 atoms): 1,076 s on 16 vCPUs (Intel Xeon).", "a search for a fragment's poses among spectators with the learned potential PET-MAD (106 atoms): 659 s on 16 vCPUs (AMD EPYC).", "a search for spectators' places around a held fragment with the learned potential PET-MAD (106 atoms): 357 s on 16 vCPUs (Intel Xeon).", "r²SCAN+rVV10 single point on a slab in our DFT code, with a search for lower electronic states, 3 runs (90 to 106 atoms): 151 to 224 s each on 16 vCPUs (AMD EPYC, Intel Xeon).", "optB88-vdW single point on a slab in our DFT code, with a search for lower electronic states, 3 runs (90 to 106 atoms): 48 to 161 s each on 16 vCPUs (AMD EPYC, Intel Xeon).", "RPBE single point on a slab in our DFT code, with a search for lower electronic states, 3 runs (90 to 106 atoms): 49 to 398 s each on 16 vCPUs (AMD EPYC, Intel Xeon).", "rev-vdW-DF2 force constants of an adsorbate by finite differences in our DFT code, 3 runs (106 atoms): 564 to 1,815 s each on 16 vCPUs (AMD EPYC, Intel Xeon)."]}